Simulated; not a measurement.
{"series": "Crystals of MF5", "what_changes": "the metal M, or the crystal's form", "about": "These values are gathered from the members' own records, and the series may have further members that aren't given here. A pair of members is compared in the methods that have both. The methods disagree on it if two put it in opposite orders, each by more than any stated margin, and it's otherwise too close to tell if one is within that margin. Signs are counted likewise. A percentage is null where the mean size is within the margin. Agreement between methods doesn't show that they're right.", "quantities": [{"quantity": "the static energy of sublimation, in kJ/mol", "methods_and_checks": ["Plane-wave PAW DFT in VASP 6.6.1, at 520 eV, without spin–orbit coupling. rev-vdW-DF2 relaxed the crystal, with its cell and in its starting symmetry unless a mode at Γ proved clearly unstable, and the free molecule. r²SCAN-D4, r²SCAN+rVV10 and, in all but the dearest crystals, PBE0-D4 are single points on those structures. The compound is taken to stay this crystal and to evaporate whole: melting, other crystal forms, the loss of a ligand and decomposition weren't calculated, so a value doesn't show that it can be sublimed. In a check against measurements, rev-vdW-DF2 met our marks for enthalpies and temperatures, but missed our mark for changes between like compounds. They're mostly halides, carbonyls, cyclopentadienyls and β-diketonates, with no amide or alkoxide. Some vibrations, single points and gases' shapes were redone after its first scores. On 69 measured crystals the enthalpy's mean error was 13% in rev-vdW-DF2, 13% in r²SCAN-D4, 19% in r²SCAN+rVV10 and 11% in PBE0-D4, with biases of +8%, +3%, +17% and +3%. Part of that is the measurements', as two of one compound differ by 13% on average, in the 39 that have several. In rev-vdW-DF2 the change between 92 like pairs was off by 14 kJ/mol (81% of its mean size), with the right sign in 40 of the 53 changes of 10 kJ/mol or more. On 29, the kelvins at which a measured pressure is reached were off by 8%, 12%, 8% and 12%, in that order of methods, and the pressures by a mean 1.0, 1.6, 1.0 and 1.7 powers of ten. For the 16 metal-organics, hypothetical packings included, log10 of the calculated pressure over the measured one averaged +1.2, +1.9, +0.1 and +2.4, and 9 M(acac)3's entropies of sublimation were 12 to 20% too high, which r²SCAN+rVV10's high enthalpies offset. Hypothetical packings were off by 24% in 25 enthalpies and 15% in 6 temperatures, in rev-vdW-DF2. The worst temperature, ZrBr4's, was off by -44%."], "members": [{"member": "VF5 in Pnma, COD 1533109", "note": "Its crystal is joined without end, and has no separate molecules. The series' name and static energies go by its monomer. A second DFT program, our DFT code, repeated 44 early crystals' static energies on the same structures. It differed by a mean 1.5% in r²SCAN+rVV10, but was always lower in rev-vdW-DF2: by 4 to 7% for compounds with carbon, and by up to 18% for halides.", "rev-vdW-DF2": 40.5, "r²SCAN-D4": 54.0, "r²SCAN+rVV10": 65.3, "PBE0-D4": 37.9}, {"member": "BiF5 in I4/m, COD 1537392", "note": "Its crystal is joined without end, and has no separate molecules. The series' name and static energies go by its monomer. In the relaxed crystal Bi–F is over 4% from the measured length, so the spin, the functional or the measured structure may be wrong. A second DFT program, our DFT code, repeated 44 early crystals' static energies on the same structures. It differed by a mean 1.5% in r²SCAN+rVV10, but was always lower in rev-vdW-DF2: by 4 to 7% for compounds with carbon, and by up to 18% for halides.", "rev-vdW-DF2": 92.1, "r²SCAN-D4": 114.8, "r²SCAN+rVV10": 124.4, "PBE0-D4": 106.5}], "agreement": {"margin": 2.0, "all methods": {"on_each_member's_sign": {"agree": 2, "disagree": 0}, "on_each_pair's_order": {"agree": 1, "disagree": 0}}, "r²SCAN-D4 against rev-vdW-DF2": {"on_each_member's_sign": {"agree": 2, "disagree": 0}, "on_each_pair's_order": {"agree": 1, "disagree": 0}, "mean_difference": 18.1, "mean_absolute_difference_as_percent_of_the_mean_size": 27.3, "mean_absolute_difference_in_changes_between_members_as_percent_of_their_mean_size": 17.8}, "r²SCAN+rVV10 against rev-vdW-DF2": {"on_each_member's_sign": {"agree": 2, "disagree": 0}, "on_each_pair's_order": {"agree": 1, "disagree": 0}, "mean_difference": 28.6, "mean_absolute_difference_as_percent_of_the_mean_size": 43.1, "mean_absolute_difference_in_changes_between_members_as_percent_of_their_mean_size": 14.5}, "PBE0-D4 against rev-vdW-DF2": {"on_each_member's_sign": {"agree": 2, "disagree": 0}, "on_each_pair's_order": {"agree": 1, "disagree": 0}, "mean_difference": 5.9, "mean_absolute_difference_as_percent_of_the_mean_size": 12.8, "mean_absolute_difference_in_changes_between_members_as_percent_of_their_mean_size": 32.9}}}, {"quantity": "the temperature at which the crystal's vapour pressure is 133 Pa, in K", "methods_and_checks": ["Plane-wave PAW DFT in VASP 6.6.1, at 520 eV, without spin–orbit coupling. rev-vdW-DF2 relaxed the crystal, with its cell and in its starting symmetry unless a mode at Γ proved clearly unstable, and the free molecule. r²SCAN-D4, r²SCAN+rVV10 and, in all but the dearest crystals, PBE0-D4 are single points on those structures. The compound is taken to stay this crystal and to evaporate whole: melting, other crystal forms, the loss of a ligand and decomposition weren't calculated, so a value doesn't show that it can be sublimed. Every method shares rev-vdW-DF2's harmonic vibrations. The crystal has no thermal expansion or disorder, which overstates the entropy of sublimation and the pressure. The gas is ideal, with one conformer and any mirror image. Above its melting point the real pressure is the liquid's, which is lower. In a check against measurements, rev-vdW-DF2 met our marks for enthalpies and temperatures, but missed our mark for changes between like compounds. They're mostly halides, carbonyls, cyclopentadienyls and β-diketonates, with no amide or alkoxide. Some vibrations, single points and gases' shapes were redone after its first scores. On 69 measured crystals the enthalpy's mean error was 13% in rev-vdW-DF2, 13% in r²SCAN-D4, 19% in r²SCAN+rVV10 and 11% in PBE0-D4, with biases of +8%, +3%, +17% and +3%. Part of that is the measurements', as two of one compound differ by 13% on average, in the 39 that have several. In rev-vdW-DF2 the change between 92 like pairs was off by 14 kJ/mol (81% of its mean size), with the right sign in 40 of the 53 changes of 10 kJ/mol or more. On 29, the kelvins at which a measured pressure is reached were off by 8%, 12%, 8% and 12%, in that order of methods, and the pressures by a mean 1.0, 1.6, 1.0 and 1.7 powers of ten. For the 16 metal-organics, hypothetical packings included, log10 of the calculated pressure over the measured one averaged +1.2, +1.9, +0.1 and +2.4, and 9 M(acac)3's entropies of sublimation were 12 to 20% too high, which r²SCAN+rVV10's high enthalpies offset. Hypothetical packings were off by 24% in 25 enthalpies and 15% in 6 temperatures, in rev-vdW-DF2. The worst temperature, ZrBr4's, was off by -44%."], "members": [{"member": "VF5 in Pnma, COD 1533109", "note": "Its crystal is joined without end, and has no separate molecules. The series' name and static energies go by its monomer. A second DFT program, our DFT code, repeated 44 early crystals' static energies on the same structures. It differed by a mean 1.5% in r²SCAN+rVV10, but was always lower in rev-vdW-DF2: by 4 to 7% for compounds with carbon, and by up to 18% for halides.", "rev-vdW-DF2": 159.0, "r²SCAN-D4": 216.0, "r²SCAN+rVV10": 264.0, "PBE0-D4": 148.0}, {"member": "BiF5 in I4/m, COD 1537392", "note": "Its crystal is joined without end, and has no separate molecules. The series' name and static energies go by its monomer. In the relaxed crystal Bi–F is over 4% from the measured length, so the spin, the functional or the measured structure may be wrong. A second DFT program, our DFT code, repeated 44 early crystals' static energies on the same structures. It differed by a mean 1.5% in r²SCAN+rVV10, but was always lower in rev-vdW-DF2: by 4 to 7% for compounds with carbon, and by up to 18% for halides.", "rev-vdW-DF2": 316.0, "r²SCAN-D4": 420.0, "r²SCAN+rVV10": 470.0, "PBE0-D4": 412.0}], "agreement": {"margin": 5.0, "all methods": {"on_each_member's_sign": {"agree": 2, "disagree": 0}, "on_each_pair's_order": {"agree": 1, "disagree": 0}}, "r²SCAN-D4 against rev-vdW-DF2": {"on_each_member's_sign": {"agree": 2, "disagree": 0}, "on_each_pair's_order": {"agree": 1, "disagree": 0}, "mean_difference": 80.5, "mean_absolute_difference_as_percent_of_the_mean_size": 33.9, "mean_absolute_difference_in_changes_between_members_as_percent_of_their_mean_size": 29.9}, "r²SCAN+rVV10 against rev-vdW-DF2": {"on_each_member's_sign": {"agree": 2, "disagree": 0}, "on_each_pair's_order": {"agree": 1, "disagree": 0}, "mean_difference": 130.0, "mean_absolute_difference_as_percent_of_the_mean_size": 54.5, "mean_absolute_difference_in_changes_between_members_as_percent_of_their_mean_size": 31.2}, "PBE0-D4 against rev-vdW-DF2": {"on_each_member's_sign": {"agree": 2, "disagree": 0}, "on_each_pair's_order": {"agree": 1, "disagree": 0}, "mean_difference": 42.5, "mean_absolute_difference_as_percent_of_the_mean_size": 22.5, "mean_absolute_difference_in_changes_between_members_as_percent_of_their_mean_size": 68.2}}}]}